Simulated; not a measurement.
{"formula": "In4As3P", "space_group": "Pmm2", "property": "point defect", "of": {"defect": "As on P's site"}, "method": {"name": "r²SCAN+rVV10 supercell at one k-point, searched from several starting structures in PBEsol, corrected for its size, and set against HSE06's band edges", "program": "VASP 6.6.1, with our DFT code for the band edges and the permittivity, and pydefect 0.10.1 for the correction", "known_error": "This sort of defect wasn't checked systematically, but donors' levels deeper than 0.1 eV were 0.4 eV from measured ones on average, and anion vacancies' 0.6 eV; formation energies were 0.5 eV off for Schottky and Frenkel pairs, nearly all in halides, and a like calculation of neutral oxygen vacancies was 0.8 eV off."}, "notes": ["An electron that might trap itself beside it wasn't sought. Only the nearest neighbours are listed, so longer bonds may be left out."], "caution": "Some of these results are doubtful; see the notes after them.", "structure": {"cell": {"a": 4.264, "b": 8.531, "c": 6.032}, "sites": [["In", "1a", 0, 0, 0], ["In", "1b", 0, 0.5, 0.0151], ["In", "2h", 0.5, 0.2559, 0.4998], ["As", "1c", 0.5, 0, 0.2544], ["As", "2g", 0, 0.2536, 0.7538], ["P", "1d", 0.5, 0.5, 0.2532]], "relaxed_in": "r²SCAN+rVV10", "starting_structure": "a calculated one from the Materials Project"}, "values": {"host_band_gap_eV": 0.64, "stable_charges": [0], "transition_levels": [], "formation_energy_with_fermi_level_at_valence_band_top_eV": {"0": 0.03}, "formation_energy_with_fermi_level_in_mid_gap_eV": 0.03, "growth_for_these_energies": {"favours_the_defect": "most", "chemical_potentials_from_elements_at_0_K_eV": {"As": -0.01, "P": 0.0}, "in_equilibrium_with": ["solid InAs from the Materials Project"]}}, "ground_state": {"method": "r²SCAN+rVV10", "program": "our DFT code", "energy_above_hull_meV_per_atom": 2, "magnetic_order": "none"}, "notes_on_the_results": {"notes": ["Charges from +2 to −2 were calculated, in a supercell of 48 atoms whose images lie 10.4 Å apart. There, at one mean-value k-point, away from Γ, VASP relaxed 15 defect structures with PBEsol, and then, with r²SCAN+rVV10, the best at each charge that the defect held. A relaxation stops, often at its first step in the second functional, once it is predicted to gain under 4 meV more in the first or 8 meV in the second, and that gain is counted. One that runs out of steps may have up to 50 meV left. The size correction (after Kumagai and Oba) uses a static permittivity of 13.7 to 14.4 by axis, from our DFT code's perturbation theory with r²SCAN. That functional gives this crystal a direct gap of only 0.36 eV, so the permittivity is a rough one, from a coarse k-mesh that avoids the points of high symmetry.", "Aligned by the mean electrostatic potential, HSE06's valence-band top lies 0.16 eV below r²SCAN+rVV10's, and its conduction-band bottom 0.15 eV above r²SCAN+rVV10's, whose gap is 0.33 eV with the supercell's settings. Unless it is said below, a deep level stays put while those edges move, so its depth changes by that edge's shift.", "The defect is neutral at every Fermi level, with no level in the gap.", "At a charge of 0, it has 4 In at 2.63 Å, where P had 4 In at 2.56 Å.", "These energies put the crystal 2 meV per atom above its competing phases of other formulas, which is within the functional's error, so it is taken as level with them, which narrows the chemical potentials' range or fixes them.", "With the Fermi level at the valence-band top, the formation energy is 2.11 eV at a charge of +2. By these runs that charge is never stable, and in a larger cell the defect may not keep it.", "The remaining notes are on the crystal's structure and ground state.", "In r²SCAN+rVV10, a gap as narrow as this crystal's is often half the real one, or less."]}, "run_times": {"this_property": ["Our DFT code, r²SCAN single point, 2 runs (8 atoms): 10 s (54 k-points) and 20 s (180 k-points) on 4 vCPUs (AMD EPYC).", "Our DFT code, r²SCAN single point with band energies (8 atoms, 108 k-points, bands at 135 k-points): 10 s on 16 vCPUs (AMD EPYC).", "Our DFT code, r²SCAN single point with band energies, 3 runs (8 atoms, 108 k-points): from 10 s (bands at 4 k-points) to 14 s (bands at 17 k-points) on 4 vCPUs (AMD EPYC), summing to 35 s.", "Our DFT code, HSE06 single point with band energies (8 atoms, 108 k-points, bands at 3 k-points): 2.3 min on 16 vCPUs (AMD EPYC).", "Our DFT code, r²SCAN DFPT permittivity and Born charges with their ground state (8 atoms, 54 k-points): 87 s on 16 vCPUs (AMD EPYC).", "Our DFT code, r²SCAN DFPT Γ-point phonons with their ground state (8 atoms, 54 k-points): 7.7 min on 16 vCPUs (AMD EPYC).", "pydefect, finite-size charge corrections, 14 runs: 2 to 4 s each on 4 vCPUs (AMD EPYC), summing to 39 s.", "Its runs, timed or not, include those on the perfect crystal, and any on an element, but not those behind its hull of competing phases."]}}